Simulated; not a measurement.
{"formula": "Sr2Pd2In", "space_group": "Immm", "property": "magnetic ground state among collinear orders", "method": {"name": "r²SCAN", "program": "dft", "known_error": "On metals with no moment on V to Ni or in an f shell in our tests, it told rightly whether a magnet has a net moment or is an antiferromagnet in 4 of 7, gave moments to 7 of 18 that have no magnetic order, and made weak magnets' moments several times too large. Its competing phases and elements may have used any of our builds. Put on one zero, their energies agreed within 0.13 meV per atom in nine of ten, but about one magnetic run in fifty ended in another state."}, "notes": ["The moments are spins alone, and a site's is that within a sphere whose radius is about 0.4 of its atom's shortest bond.", "The polarisation is averaged over about 0.1 eV.", "This is the lowest state found from seven collinear starts."], "caution": "Some of these results are doubtful; see the notes after them.", "values": {"magnetic_order": "ferromagnetic", "kind_of_order_is_decided_in_this_method": false, "net_moment_μB_per_formula_unit": 0.34, "magnetisation_T": 0.031, "site_moments_μB": {"Pd": 0.04, "In": 0.04}, "spin_polarisation_at_fermi_level_percent": 3}, "structure": {"cell": {"a": 4.541, "b": 5.983, "c": 9.499}, "sites": [["Sr", "4i", 0, 0, 0.3012], ["Pd", "4g", 0, 0.2605, 0], ["In", "2b", 0, 0.5, 0.5]], "relaxed_in": "r²SCAN", "starting_structure": "a guess, made by putting other elements into a known structure and scaling its cell"}, "ground_state": {"method": "r²SCAN", "program": "dft", "energy_above_hull_meV_per_atom": 26}, "notes_on_the_results": {"notes": ["Its moments are too faint for the states to be ranked, so the kind of order isn't decided.", "The crystal lies 26 meV per atom above another structure of this formula, a measured one (COD 7222639) in space group C2/c.", "DFT often gives a metal weak moments that the real one lacks, so this one's may not be real."]}}